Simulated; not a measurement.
{"formula": "Cu2ZrF8", "space_group": "I222", "property": "surface energy and band edges", "of": {"face": "(0 0 1)", "termination": "Cu, with 2 F at 0.95 Å beneath it as cut"}, "method": {"name": "r²SCAN on a slab, with HSE06 for the band edges that are marked so", "program": "dft", "known_error": "Magnets with a gap are untested, and on ten faces of other crystals ionisation energies were on average 0.8 eV too low in r²SCAN and 0.4 eV off in HSE06, and up to 1.7 and 1.1 too low."}, "notes": ["The slab was started in the crystal's magnetic order, and no other was tried at the face.", "The moments are sizes, for each element's outermost atoms, however deep those lie. Each is within a sphere whose radius is about 0.4 of its atom's shortest bond, so a change in that bond at the face changes the value by that alone.", "The cut breaks 14.3 Cu–F (1.90 Å) bonds per nm², for the two new faces together.", "The slab's atoms weren't shaken in DFT, so any distortion that orders the orbitals at the face may have been missed. In our tests with a U on six faces whose ions have a choice of orbitals, shaking lowered two surface energies, by 12 and 23%.", "The slab is bare and stoichiometric. A learned potential (PET-OMat) chose its cut and starting positions, from which r²SCAN relaxed it, with its middle held. A reconstruction may have been missed.", "The remaining notes are on the crystal's structure and ground state.", "r²SCAN can choose the wrong magnetic order, or give one to a crystal that really has none."], "caution": "The crystal's structure or ground state is in some doubt; see the notes after the results.", "structure": {"cell": {"a": 5.18, "b": 5.412, "c": 9.886}, "sites": [["Cu", "4i", 0, 0, 0.268], ["Zr", "2b", 0.5, 0, 0], ["F", "8k", 0.1699, 0.1974, 0.6022], ["F", "8k", 0.2202, 0.1417, 0.8642]], "relaxed_in": "r²SCAN", "starting_structure": "a calculated one from the Alexandria database", "slab": {"atoms": 66, "thickness_A": 29.7, "surface_cell": {"a": 5.18, "b": 5.41, "gamma": 90.0}}}, "values": {"surface_energy_J_per_m2": 0.56, "ionisation_energy_eV": 7.85, "electron_affinity_eV": 5.76, "ionisation_energy_hse06_eV": 9.76, "electron_affinity_hse06_eV": 4.33, "gap_at_face_eV": 2.09, "tensile_surface_stress_averaged_over_directions_N_per_m": 0.0, "outer_atoms_move_out_from_slab_middle_A": {"Cu": -0.88}, "moment_within_spheres_of_topmost_atoms_μB": {"Cu": 0.75}, "their_moment_within_spheres_in_the_crystal_μB": {"Cu": 0.77}}, "ground_state": {"method": "r²SCAN", "program": "dft", "energy_above_hull_meV_per_atom": 38, "magnetic_order": "antiferromagnetic"}, "notes_on_the_results": {"notes": ["Relaxing forms new Cu–F bonds of 1.90 Å in place of severed ones.", "Another cut of this face gives 0.56 J/m².", "The remaining notes are on the crystal's structure and ground state.", "Without a U, the gap in r²SCAN of a compound with moments on an open d shell can be several times too narrow."]}, "run_times": {"this_property": ["The learned potential PET-OMat, first guess at the structure, which DFT may not use (22 atoms): 9 s on 4 vCPUs (AMD EPYC).", "The learned potential PET-OMat, screening and relaxations of candidate slabs, 4 runs: from 2.1 min (at most 96 atoms, 1 face) to 5.8 min (at most 96 atoms, 11 faces) on 16 vCPUs, summing to 14 min.", "r²SCAN relaxation in a fixed cell, 10 runs (spin-polarised, cell with vacuum): from 44 s (44 atoms, 12 k-points, 6 steps) to 4.5 min (132 atoms, 4 k-points, 9 steps) on 16 vCPUs (AMD EPYC), summing to 21 min.", "r²SCAN single point, 15 runs (spin-polarised, cell with vacuum): from 15 s (44 atoms, 9 k-points) to 3.0 min (132 atoms, 8 k-points) on 16 vCPUs (AMD EPYC), summing to 14 min.", "r²SCAN single point, 3 runs (22 atoms, spin-polarised): from 34 s to 43 s (both of those: 48 k-points) on 4 vCPUs (AMD EPYC), summing to 1.9 min.", "r²SCAN single point with band energies, 5 runs (spin-polarised, cell with vacuum): from 99 s (66 atoms, 16 k-points, bands at 28 k-points) to 5.1 min (132 atoms, 8 k-points, bands at 13 k-points) on 16 vCPUs (AMD EPYC), summing to 18 min.", "r²SCAN single point with band energies (22 atoms, 32 k-points, bands at 1 k-point, spin-polarised): 28 s on 4 vCPUs (AMD EPYC).", "HSE06 single point with band energies (22 atoms, 32 k-points, bands at 1 k-point, spin-polarised): 56 s on 16 vCPUs (AMD EPYC).", "HSE06 single point, 5 runs (spin-polarised, cell with vacuum): from 2.5 min (44 atoms, 9 k-points) to 6.5 min (88 atoms, 3 k-points) on 16 vCPUs (AMD EPYC), summing to 23 min.", "Together these used 24 vCPU-hours.", "These runs were for 5 cuts of its faces together."]}}